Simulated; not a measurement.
{"formula": "YAuSe2", "space_group": "Pmn2_1", "property": "second-order optical susceptibility", "method": {"name": "r²SCAN perturbation theory to third order, for the electrons at low frequency with the ions held, on the structure from r²SCAN+rVV10", "program": "The DFT code, with our own scripts for the figures over directions", "known_error": "In our tests on CdTe, ZnGeP₂, GaAs and ZnO, whose gaps in r²SCAN are under 1.5 eV, the largest entries were 1.2, 1.2, 1.35 and 3.2 times those measured with infrared light (ZnO's by Zu et al., arXiv:2304.14532), and a smaller entry was far rougher."}, "notes": ["The response has local fields but no excitons, and keeps r²SCAN's own gap, which is about 1.5 eV on its k-mesh, though a mesh can miss the band edges.", "d is half of χ⁽²⁾, in Voigt's notation with x, y and z along a, b and c. Symmetry, and Kleinman's at low frequency, gives the entries that aren't listed, and all change sign in the inverted crystal.", "A powder's d is Kurtz and Perry's root mean square over orientations, which ignores phase matching. The largest d is a size, without its sign.", "Miller's ratio is the powder's d over the cube of the mean linear susceptibility.", "A direction in square brackets is a lattice vector's.", "The values leave out spin–orbit coupling.", "The remaining notes are on the crystal's structure and ground state.", "The gap in r²SCAN+rVV10 is typically 20 to 30% too narrow, by our tests.", "With spin–orbit coupling a gap in r²SCAN+rVV10 is usually too narrow, so it needn't be nearer the real one than the gap without."], "structure": {"cell": {"a": 4.243, "b": 7.33, "c": 6.412}, "sites": [["Y", "2a", 0, 0.2481, 0], ["Au", "2a", 0, 0.7626, 0.058], ["Se", "2a", 0, 0.5361, 0.3348], ["Se", "2a", 0, 0.9348, 0.7292]], "relaxed_in": "r²SCAN+rVV10", "starting_structure": "a calculated one from the Alexandria database"}, "values": {"powder_d_pm_per_V": 21.6, "largest_d_with_pump_and_harmonic_polarised_alike_pm_per_V": 32.2, "light_polarised_for_that_d": "along [011]", "d_pm_per_V": {"d32": 25.1, "d33": 14.5, "d31": 12.0}, "refractive_indices_for_light_polarised": {"along a": 2.782, "along b": 3.062, "along c": 2.911}, "miller_ratio_pm_per_V": 0.051}, "ground_state": {"method": "r²SCAN+rVV10", "program": "dft", "energy_above_hull_meV_per_atom": 68, "magnetic_order": "none"}, "run_times": {"this_property": ["r²SCAN DFPT Raman tensors and χ⁽²⁾ with their ground state (8 atoms, 96 k-points, 420-point k-mesh for the density and further k-points of its own for the field's response): 6.1 min on 16 vCPUs (AMD EPYC)."]}}